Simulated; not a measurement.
{"step": "TiI3* → TiI2* + I*", "face": "C54-TiSi₂(131)", "about": "Part of a network of reactions for the thermal atomic layer deposition of TiSi2 on itself. The slab was cut from the crystal at rev-vdW-DF2's lattice (a = 4.805, b = 8.267, c = 8.541 Å), and is 7.5 Å thick, with its lowest 50% of atoms held and Si and Ti outermost. In rev-vdW-DF2 its surface energy is 10% above that of the lowest face that was tried, (111), at chemical potentials midway between those of the film's equilibria with its two neighbouring solids. In rev-vdW-DF2's tests of this slab with Cl, CO and an adatom, a finer k-mesh than the energies' moved an energy of adsorption by up to 0.01 eV (0.8%), a wider cell (where the site was the same) by 0.008 eV (0.5%), and more held layers by 0.01 eV (0.7%), where the percentages are of those energies' mean size. By rev-vdW-DF2's static energies this ending would take up more Si even at the film's Si-poor limit, so a lone fragment here binds to a face that would probably be partly covered. The film is taken to be this form of the crystal, though it may grow in another, or be amorphous.", "method": "Plane-wave PAW DFT in our DFT code. rev-vdW-DF2 made the structures and vibrations, from starts that learned potentials proposed, and r²SCAN+rVV10, optB88-vdW and RPBE are single points on those structures. optB88-vdW is close kin to rev-vdW-DF2, so their agreement shows little, and RPBE has no dispersion, so it binds large fragments too weakly. A star marks what is adsorbed. Each fragment is alone in its cell on a clean face, where a film that grows is crowded and rough. Energies are electronic, with no zero-point energy unless they say so. The slab is Ti24Si48, with its lowest 36 atoms held, in a cell of 1.11 nm² by 22.5 Å, with a dipole correction. Its k-mesh is 2×2 shifted for structures and 3×3 shifted for energies, which are extrapolated from a Gaussian smearing of 0.2 eV. Each energy had a search for lower electronic states. rev-vdW-DF2's also tested for a magnet, and the other methods have spin only where it found one. Wavenumbers are with the slab held still, so by the reduced mass the stretch of a bond to one of its atoms is too low, by up to about half where that atom is much the lighter. Reactants and products are each at their lowest found, and apart, from runs that aren't among those timed here. Atoms count as bonded within 1.22 times the sum of their covalent radii plus 0.1 Å, and hollows of different stacking aren't told apart.", "search": "The learned potential PET-MAD began 18 scans and 40 guesses with the bonds half made, and refined the lowest, which it also tried at 24 other places. Another learned potential climbed from 32 copies of the lowest tops. DFT tried 2 of the lowest paths, and a lower one may exist. Moves between sites and conformers are taken to be faster than the step. One calculator jumped between all these structures, which is the likely cause of any warning on its trajectory's energy.", "known_errors": ["Against 15 barriers of small molecules on Ru, Rh, Ir and NiAl, derived from measurements (three are those of functionals that match molecular beams, one of them RPBE), the mean absolute error was 0.41 eV (46% of the mean size) in rev-vdW-DF2, 0.50 (55%) in r²SCAN+rVV10, 0.35 (39%) in optB88-vdW and 0.16 (18%) in RPBE. On average rev-vdW-DF2 put the 7 from the gas 0.56 eV (77%) too low, the 5 splittings on the surface 0.29 eV (31%) too low and the 3 recombinations 0.28 eV (22%) too high. In rev-vdW-DF2, 29 differences between them of over 0.2 eV (0.87 on average) were 58% off, and 86% had the right sign. So rev-vdW-DF2 missed our pass mark (0.2 eV and 25%, with differences under 50% off and 85% right in sign). RPBE met it. Trends between faces are barely tested. No measured case had a halogen, a precursor or a large ligand, or was on Mo or a silicide.", "In all 26 whole reactions that were checked against tabulated enthalpies (of metal halides, carbonyls and RuO₄), all four methods put the way from the gaseous precursor to the film too far uphill, by a mean 1.6 to 1.9 eV a molecule (47% to 57% of the mean size). Their spread doesn't show this error, and how it's shared among the steps is unknown.", "A random 162 steps were searched again on PET-MAD alone, about three times as hard and from another seed. In rev-vdW-DF2 its top was over 0.1 eV lower (about 14% of a typical barrier) in 24, and that much higher in 11. Only 10 of the lower ones were converged saddles that lead to the products, and those were at most 0.5 eV lower.", "As a test of the program alone, VASP made r²SCAN+rVV10 single points on the same structures for 1099 steps of smaller fragments without spin. Its barriers differed from our DFT code's by a mean 0.004 eV (0.6% of their mean size), and by at most 0.03."], "outcome": "The top is a saddle that was converged on DFT's forces, with a negative curvature along its mode. DFT relaxations from its two sides gave the structures before and after it. Those could stop at 0.05 eV/Å, so either may be a shelf and no true minimum.", "top_above_the_reactants_eV": {"rev-vdW-DF2": 0.16, "r²SCAN+rVV10": 0.15, "optB88-vdW": 0.14, "RPBE": 0.1, "range": "0.06 eV, 44% of their mean size (0.02 eV without RPBE)"}, "reaction_energy_eV": {"rev-vdW-DF2": -0.24, "r²SCAN+rVV10": -0.24, "optB88-vdW": -0.33, "RPBE": -0.48, "range": "0.24 eV, 74% of their mean size (0.09 eV without RPBE)", "signs": "agree"}, "rates": {"about": "By transition-state theory, at kT/h over the highest in free energy of the top and the two sides, with no tunnelling, diffusion or count of equivalent paths. Where two fragments meet, a constant is per site, and is to be multiplied by both coverages. The adsorbate's atoms vibrate harmonically on a rigid slab, with imaginary modes and those under 50 cm⁻¹ raised to that, which understates the entropy of what is loosely bound.", "°C": [200, 300, 400], "forward": {"rev-vdW-DF2_zero_point_change_to_the_top_eV": -0.01, "rev-vdW-DF2_prefactor_over_the_top_at_300_°C_per_s": "2.9e+12", "log10_rate_constant_per_s": {"rev-vdW-DF2": [10.8, 11.1, 11.4], "r²SCAN+rVV10": [10.9, 11.2, 11.4], "optB88-vdW": [11.1, 11.3, 11.5], "RPBE": [11.5, 11.7, 11.8], "range": [0.7, 0.6, 0.4], "range_without_RPBE": [0.3, 0.2, 0.1]}}, "backward": {"rev-vdW-DF2_zero_point_change_to_the_top_eV": -0.01, "rev-vdW-DF2_prefactor_over_the_top_at_300_°C_per_s": "2.1e+12", "log10_rate_constant_per_s": {"rev-vdW-DF2": [8.1, 8.9, 9.4], "r²SCAN+rVV10": [8.2, 8.9, 9.4], "optB88-vdW": [7.4, 8.3, 8.9], "RPBE": [6.2, 7.3, 8.1], "range": [2.0, 1.6, 1.3], "range_without_RPBE": [0.8, 0.6, 0.5]}}}, "in_rev-vdW-DF2": {"apart": {"TiI3*": "Ti to 2 Si and 3 Ti; I to 1 Si and 1 Ti; I to 1 Ti (×2)", "TiI2*": "Ti to 3 Si and 2 Ti; I to 1 Ti (×2)", "I*": "I to 1 Ti"}, "along_the_path": {"before": {"eV_against_the_top_on_the_structures_mesh": -0.15, "parting_Ti1–I2_Å": 2.83, "bonded": "Ti to 3 Si and 2 Ti; I to 1 Ti (×3)"}, "top": {"eV_against_the_top_on_the_structures_mesh": 0.0, "parting_Ti1–I2_Å": 3.61, "bonded": "Ti to 3 Si and 2 Ti; I to 1 Si and 1 Ti; I to 1 Ti (×2)"}, "after": {"eV_against_the_top_on_the_structures_mesh": -0.36, "parting_Ti1–I2_Å": 5.44, "bonded": "Ti to 3 Si and 2 Ti; I to 2 Ti; I to 1 Ti (×2)"}}, "at_the_top": {"bonds_to_the_slab_Å": {"Ti1–Si(s)": [2.51, 2.61, 2.7], "Ti1–Ti(s)": [3.06, 3.1], "I2–Si(s)": [2.85], "I2–Ti(s)": [2.94], "I3–Ti(s)": [2.79], "I4–Ti(s)": [2.8]}, "own_bonds_Å": {"Ti1–I3": 2.72, "Ti1–I4": 2.72}, "bader_charge_e": -0.29, "bader_charges_e": {"Ti1": 1.25, "I2": -0.46, "I3": -0.54, "I4": -0.55}, "work_function_eV": {"clean": 4.38, "with_it": 4.5}, "d_band_centre_of_the_bonded_atoms_when_clean_eV": 1.04, "largest_move_of_a_slab_atom_Å": 0.36, "wavenumbers_cm-1": "42i 30 36 50 56 76 88 94 109 143 235 263", "structure_Å": "Ti1 0.00 0.00 1.59; I2 -3.14 1.70 2.12; I3 2.28 0.86 2.80; I4 -1.21 -2.12 2.79; Si(s) 1.05 -1.16 -0.50; Si(s) -1.61 0.01 -0.58; Si(s) -0.01 1.95 0.01; Ti(s) 2.55 0.80 0.02; Ti(s) -1.11 -2.38 0.01; Ti(s) -4.15 1.11 -0.58; Si(s) -2.64 3.12 -0.29"}}, "run_times": ["a search for a fragment's poses with the learned potential PET-MAD (76 atoms): 414 s on 16 vCPUs (AMD EPYC).", "a search for a step's saddles with the learned potential PET-MAD (76 atoms): 350 s on 16 vCPUs (Intel Xeon).", "rev-vdW-DF2 search for a saddle and its ends in our DFT code, with the learned potential PET-MAD choosing the steps (76 atoms): 625 s on 16 vCPUs (Intel Xeon).", "rev-vdW-DF2 relaxation of a slab in our DFT code (72 atoms): 31 s on 16 vCPUs (AMD EPYC).", "rev-vdW-DF2 single point on a slab in our DFT code, with a search for lower electronic states, 3 runs (72 to 76 atoms): 17 to 378 s each on 16 vCPUs (AMD EPYC, Intel Xeon).", "r²SCAN+rVV10 single point on a slab in our DFT code, with a search for lower electronic states, 2 runs (72 to 76 atoms): 97 to 129 s each on 16 vCPUs (AMD EPYC, Intel Xeon).", "optB88-vdW single point on a slab in our DFT code, with a search for lower electronic states, 2 runs (72 to 76 atoms): 32 to 41 s each on 16 vCPUs (AMD EPYC).", "RPBE single point on a slab in our DFT code, with a search for lower electronic states, 2 runs (72 to 76 atoms): 22 to 38 s each on 16 vCPUs (AMD EPYC, Intel Xeon).", "searches for saddles and their ends with a learned potential, and not DFT (76 atoms): 22 s on one shared H100.", "rev-vdW-DF2 force constants of an adsorbate by finite differences in our DFT code (76 atoms): 583 s on 16 vCPUs (Intel Xeon)."]}